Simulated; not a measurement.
{"formula": "SnVO4", "space_group": "Cmmm", "property": "orbital make-up of the electronic states", "method": {"name": "r²SCAN+U (U = 1 eV on V), with Löwdin's projections of the states", "program": "our DFT code", "known_error": "In our tests on eleven compounds of Cr to Ni, VASP's U, which acts on other orbitals than our DFT code's, gave the d states 1 to 9 points more of the valence edge, in one made the lowest empty state another band's, and moved the d states' centre up by up to 0.4 eV and the anion's p down by up to 0.6 in the five where those were compared, while another choice of orbitals often changes a share by 10 to 60% of itself."}, "notes": ["Our DFT code projects the states on free atoms' orbitals, made orthogonal by Löwdin's method, and our own script averages over energy, so counts and shares are approximate.", "A shell's centre is the mean energy of the middle 80% of its filled states, over all its element's atoms, and its marks are the means around their 10% and 90% points. Its count includes its share of the bonds, so a formally empty shell has one too.", "What a shell has below the lowest energy that is counted, as in the 2s bands of N, O and F, is left out, so its count can be short.", "Energies are from the valence-band top, and states are counted down to −12 eV, or −17 for Sn 5s. A shell may have gaps between its marks, so its centre is a mean and needn't be a level. Weight in a distant band can pull a mark far out, and the centre too.", "The U lowers the filled states of the shell that it acts on and raises the empty ones, so these figures depend on its size.", "The shares of the highest filled and the lowest empty state are means over any states that are degenerate with them. Those within 0.3 eV can differ, since a flatter band nearby can outweigh that state.", "The rest of the states lies in shells that aren't named, such as most elements' outer s, or in no orbital, as between the atoms. Most metals' empty p shells aren't projected on, so their neighbours' counts and shares take in part of that weight.", "These states are calculated without spin–orbit coupling, which would split Sn 5p.", "The remaining notes are on the crystal's structure and ground state.", "r²SCAN+U can choose the wrong magnetic order, or give one to a crystal that really has none.", "A U can give moments to a compound with one d electron that really has none, as it does the metal SrVO₃, and VO₂, whose ions really pair."], "caution": "The crystal's structure or ground state is in some doubt; see the notes after the results.", "values": {"filled_shells": {"Sn 5s": {"electrons_per_atom": 0.6, "centre_eV": -7.53, "lower_mark_eV": -8.1, "upper_mark_eV": -4.5}, "Sn 5p": {"electrons_per_atom": 0.8, "centre_eV": -5.07, "lower_mark_eV": -6.4, "upper_mark_eV": -2.9}, "V 3d": {"electrons_per_atom": 2.9, "centre_eV": -3.16, "lower_mark_eV": -6.0, "upper_mark_eV": -0.3}, "O 2p": {"electrons_per_atom": 5.0, "centre_eV": -3.46, "lower_mark_eV": -6.3, "upper_mark_eV": -1.5}}, "shares_within_0.3_eV_of_the_valence_band_top_percent": {"V 3d": 70, "O 2p": 26, "Sn 5s": 1, "Sn 5p": 1, "the rest": 2}, "shares_within_0.3_eV_of_the_conduction_band_bottom_percent": {"V 3d": 82, "O 2p": 14, "Sn 5p": 2, "Sn 5s": 1, "the rest": 1}, "shares_of_the_highest_filled_state_percent": {"V 3d": 65, "O 2p": 31, "Sn 5s": 1, "the rest": 3}, "shares_of_the_lowest_empty_state_percent": {"V 3d": 87, "O 2p": 8, "Sn 5p": 2, "Sn 5s": 2, "the rest": 2}, "other_spins_edge_below_the_valence_band_top_eV": 0.74, "other_spins_edge_above_the_conduction_band_bottom_eV": 0.82, "top_and_bottom_have_opposite_spins": false}, "structure": {"cell": {"a": 6.476, "b": 6.521, "c": 3.107}, "sites": [["Sn", "2a", 0, 0, 0], ["V", "2c", 0.5, 0, 0.5], ["O", "4h", 0.208, 0, 0.5], ["O", "4i", 0, 0.3138, 0]], "relaxed_in": "r²SCAN+U (U = 1 eV on V)", "starting_structure": "a calculated one from the Materials Project"}, "ground_state": {"method": "r²SCAN+U", "program": "our DFT code", "energy_above_hull_meV_per_atom": 24, "magnetic_order": "ferromagnetic"}, "notes_on_the_results": {"notes": ["The remaining notes are on the crystal's structure and ground state.", "The electrons with a U may settle in several states, and this is the lowest that a search found in this cell."]}, "run_times": {"this_property": ["Our DFT code, r²SCAN+U single point with density of states (6 atoms, 288 k-points, 2,592-point k-mesh for the density of states, spin-polarised): 10 s on 16 vCPUs (AMD EPYC)."]}}